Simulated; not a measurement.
{"material": "R-3m Bi₄Se₃(0001) on C2/m TiO(20-1)", "family": "joints between two conductors", "design": {"substrate": "TiO", "film": "Bi4Se3", "fit": 1}, "method": "One abrupt interface between two stoichiometric slabs in vacuum, at 0 K, with the film strained to the substrate. Indices are on the axes of each space group's standard setting. Each crystal was relaxed beforehand in r²SCAN+rVV10 in VASP. The learned potential PET-MAD ranked its faces and endings, and with D3 chose the arrangement, and but for magnetic metals and some other magnets set the film's thinning and inner displacements and each slab's far face, which DFT holds as they are. r²SCAN+rVV10 in our DFT code (PAW, 480 eV, dipole correction) relaxed up to 6 Å on each side of the interface, and the same atoms of each slab alone, for up to three pairs of endings. The values are those of the pair with the highest work of separation less the cost of its two cuts, which is the potential's less what the bare slabs gain in DFT.", "check_against_measurements": {"summary": "The works were compared with published values for 30 pairs. The 6 pairs of solid elements, whose values rest on estimated surface energies, were 0.27 J/m² off (root mean square), but the 24 of a metal on a carbide, nitride or boride, mostly measured as liquid drops and then raised by 28% (the median by which the solid metals' calculated surface energies exceed their liquids' measured surface tensions), were 1.3 J/m² too high on average, and their differences hardly beat predicting none (1.15 against 1.26 J/m²). The work functions of 41 faces, nearly all of elements, were 0.31 eV off, and 0.11 eV too low on average. Works between other compounds, and the distance, are unchecked. About a fifth of the library was added after this comparison: most of its magnets, ordered alloys and semimetals, every crystal of over 24 atoms, and those with Pr, Nd or a noble gas.", "properties": {"work of separation": {"bar": "missed, with an error in a change of 1.18 J/m², against a bar of 0.45 and 1.44 for predicting no change", "least_change_taken_as_resolved": "1.45 J/m²"}, "contact potential": {"bar": "missed, with an error in a change of 0.41 eV, against a bar of 0.30 and 0.82 for predicting no change", "least_change_taken_as_resolved": "0.45 eV"}}}, "warnings": ["Nothing tests how far the two crystals would react in time, or whether this interface could be grown. Other faces, endings or oxygen contents can give very different values."], "caution": "Some of these results are doubtful; see the notes after them.", "substrate": {"formula": "TiO", "space_group": "C2/m", "lattice_lengths_A": [9.291, 4.128, 5.825], "face": "(20-1)", "cells_in_the_ending": 1, "outer_planes_before_relaxing": "Ti₃O₂, TiO₃ at 2.1 Å, Ti at 2.3 Å", "on_the_relaxed_bare_face": "each element's outermost atom lies at a depth of 0.0 Å for O and 0.4 Å for Ti", "bare_work_function_eV": 2.81}, "film": {"formula": "Bi4Se3", "space_group": "R-3m", "lattice_lengths_A": [4.275, 4.275, 40.73], "face": "(0001)", "cells_in_the_ending": 1, "outer_planes_before_relaxing": "Se, Bi at 1.5 Å", "on_the_relaxed_bare_face": "each element's outermost atom lies at a depth of 0.0 Å for Se and 1.5 Å for Bi", "note": "The lattice lengths are the unstrained crystal's, and the bare levels the strained film's.", "bare_work_function_eV": 4.93}, "fit": "5 cells of Bi₄Se₃(0001) on 3 of TiO(20-1), with [1-210] along [010], in 77.7 Å² and 125 atoms; the film is strained by +1.7% and −3.4% in the plane and +1.8% along its normal", "values": {"work_of_separation_J_per_m2": 1.99, "shortest_distance_across_A": 2.54, "contact_potential_eV": 2.12}, "standard_errors": {}, "definitions": {"work_of_separation_J_per_m2": "The energy to part the interface into two relaxed slabs, with the film still strained.", "shortest_distance_across_A": "The shortest distance between an atom of the substrate and one of the film.", "contact_potential_eV": "The film's work function less the substrate's, on the bare faces that join."}, "search": ["the learned potential PET-MAD, with D3's dispersion, relaxed 64 placings of 4 pairs of endings, and has a work of separation of 2.09 J/m² for this one", "TiO ends, before relaxing and in one cell of its face, in Ti₃O₂, TiO₃ at 2.1 Å, Ti at 2.3 Å", "Bi₄Se₃ ends, before relaxing and in one cell of its face, in Se, Bi at 1.5 Å"], "other_endings": ["in the same DFT with Bi₄Se₃ ending in Bi, Bi at 1.7 Å, which ranks 0.89 J/m² behind: contact potential +1.55 eV and work of separation 1.10 J/m², with a bare work function of 4.36 eV for Bi₄Se₃ and Bi–Ti nearest across (its joined cell's furthest atom, of Bi, moved 2.55 Å; less sure, for a rearranged joined cell and a slab that may have changed form)", "in the same DFT with TiO ending in TiO₃, Ti at 0.3 Å, Ti₃O₂ at 2.2 Å, which ranks 1.20 J/m² behind: contact potential +2.39 eV and work of separation 0.76 J/m², with a bare work function of 2.53 eV for TiO and Se–Ti nearest across (its joined cell's furthest atom, of Se, moved 0.39 Å)"], "bonding": "shortest distance across 2.54 Å (Se–Ti, the film's atom first); contacts within 1.17 times their covalent radii and 0.7 Å of both atoms' shortest: Se–Ti 18.0 per nm² at 2.54–3.05 Å, Bi–Ti 1.3 per nm² at 3.12 Å", "structure": {"cell_A": [[4.128, 0.0, 0.0], [-2.064, 18.817, 0.0], [0.0, 0.0, 38.4]], "symbols": "Ti O O O Ti O Ti Ti Ti O Ti O O O Ti O Ti Ti Ti O Ti O O O Ti O Ti Ti Ti O Ti O O O Ti O Ti Ti Ti O Ti O O O Ti O Ti Ti Ti O Ti O O O Ti O Ti Ti Ti O Ti O O O Ti O Ti Ti Ti O Ti O O O Ti O Ti Ti Ti O Ti O O O Ti O Ti Ti Ti O Bi Bi Se Bi Se Bi Se Bi Bi Se Bi Se Bi Se Bi Bi Se Bi Se Bi Se Bi Bi Se Bi Se Bi Se Bi Bi Se Bi Se Bi Se", "substrate_atoms": 90, "positions_from_the_learned_potential_A": [[-0.0, 18.58, 7.17], [2.06, 14.4, 7.08], [-0.01, 16.67, 7.1], [4.12, 0.03, 7.07], [-0.01, 14.71, 7.21], [-0.0, 18.74, 9.14], [-0.0, 16.6, 9.14], [2.06, 14.6, 9.14], [2.06, 18.79, 9.15], [2.06, 16.68, 9.23], [-0.0, 14.49, 11.1], [0.0, 16.62, 11.23], [2.06, 18.75, 11.23], [2.06, 14.61, 11.22], [2.06, 16.74, 11.34], [0.0, 14.56, 13.22], [2.07, 18.71, 13.26], [-0.0, 16.66, 13.28], [2.07, 14.62, 13.29], [0.0, 18.77, 13.32], [2.07, 16.58, 15.29], [2.07, 18.73, 15.35], [2.06, 14.56, 15.32], [0.01, 16.69, 15.34], [2.06, 12.56, 15.37], [2.08, 16.61, 17.43], [2.05, 14.48, 17.34], [-0.0, 12.52, 17.32], [0.02, 16.56, 17.4], [-0.01, 14.53, 17.33], [-0.0, 6.04, 7.17], [2.06, 1.86, 7.08], [-0.01, 4.13, 7.1], [2.06, 6.3, 7.07], [-0.01, 2.16, 7.21], [-0.0, 6.19, 9.14], [-0.0, 4.05, 9.14], [2.06, 2.05, 9.14], [2.06, 6.24, 9.15], [2.06, 4.14, 9.23], [-0.0, 1.94, 11.1], [0.0, 4.07, 11.23], [2.06, 6.21, 11.23], [2.06, 2.07, 11.22], [2.06, 4.2, 11.34], [0.0, 2.0, 13.22], [2.07, 6.18, 13.25], [-0.0, 4.12, 13.27], [2.07, 2.06, 13.3], [0.0, 6.24, 13.29], [2.07, 4.04, 15.19], [2.07, 6.2, 15.33], [2.06, 2.03, 15.35], [0.0, 4.18, 15.31], [2.07, 0.03, 15.43], [2.07, 4.14, 17.25], [2.07, 2.04, 17.46], [2.06, 18.79, 17.35], [0.0, 4.08, 17.32], [0.01, 2.03, 17.45], [2.06, 12.31, 7.17], [-0.0, 8.13, 7.08], [2.06, 10.4, 7.1], [-0.01, 12.57, 7.07], [2.06, 8.44, 7.21], [2.06, 12.47, 9.14], [2.06, 10.32, 9.14], [-0.0, 8.33, 9.14], [-0.0, 12.51, 9.15], [-0.0, 10.41, 9.23], [2.06, 8.21, 11.1], [2.06, 10.34, 11.23], [-0.01, 12.48, 11.23], [-0.0, 8.34, 11.22], [0.0, 10.47, 11.34], [2.07, 8.29, 13.22], [0.0, 12.44, 13.24], [2.06, 10.39, 13.27], [0.0, 8.34, 13.29], [2.07, 12.5, 13.29], [0.0, 10.29, 15.23], [0.0, 12.44, 15.31], [-0.0, 8.31, 15.35], [2.07, 10.42, 15.32], [0.0, 6.34, 15.38], [0.0, 10.41, 17.33], [0.01, 8.31, 17.52], [2.07, 6.26, 17.35], [2.07, 10.35, 17.36], [2.07, 8.3, 17.44], [0.12, 14.95, 31.33], [0.12, 12.49, 29.56], [2.2, 13.84, 26.91], [0.13, 15.14, 25.39], [2.21, 16.37, 23.54], [2.29, 14.12, 21.72], [0.25, 15.57, 20.21], [2.19, 11.19, 31.33], [2.19, 8.73, 29.56], [0.14, 10.07, 26.91], [2.2, 11.38, 25.39], [0.19, 12.83, 23.46], [0.05, 9.55, 20.37], [2.07, 12.44, 18.97], [0.12, 7.42, 31.33], [0.12, 4.96, 29.56], [2.2, 6.31, 26.91], [0.13, 7.61, 25.39], [2.19, 8.92, 23.75], [2.12, 7.59, 21.37], [0.01, 6.09, 18.92], [2.19, 3.66, 31.33], [2.19, 1.2, 29.56], [0.14, 2.55, 26.91], [2.2, 3.85, 25.39], [0.12, 5.05, 23.63], [0.04, 2.28, 21.66], [2.11, 3.12, 19.96], [-1.94, 18.71, 31.33], [2.19, 16.25, 29.56], [0.14, 17.6, 26.91], [0.13, 0.09, 25.39], [2.15, 1.38, 23.7], [0.48, 18.06, 21.67], [-0.0, 18.68, 18.87]], "relaxed_positions_A": [[-0.0, 18.58, 7.17], [2.06, 14.4, 7.08], [-0.01, 16.67, 7.1], [4.12, 0.03, 7.07], [-0.01, 14.71, 7.21], [-0.0, 18.74, 9.14], [-0.0, 16.6, 9.14], [2.06, 14.6, 9.14], [2.06, 18.79, 9.15], [2.06, 16.68, 9.23], [-0.0, 14.49, 11.1], [0.0, 16.62, 11.23], [2.06, 18.75, 11.23], [2.06, 14.61, 11.22], [2.06, 16.74, 11.34], [-0.0, 14.57, 13.21], [2.07, 18.7, 13.24], [0.0, 16.69, 13.29], [2.06, 14.67, 13.28], [0.0, 18.8, 13.38], [2.07, 16.6, 15.24], [2.07, 18.74, 15.34], [2.06, 14.63, 15.33], [0.0, 16.81, 15.35], [2.06, 12.66, 15.43], [2.07, 16.65, 17.36], [2.06, 14.49, 17.35], [-0.0, 12.6, 17.28], [0.01, 16.71, 17.4], [-0.01, 14.62, 17.32], [-0.0, 6.04, 7.17], [2.06, 1.86, 7.08], [-0.01, 4.13, 7.1], [2.06, 6.3, 7.07], [-0.01, 2.16, 7.21], [-0.0, 6.19, 9.14], [-0.0, 4.05, 9.14], [2.06, 2.05, 9.14], [2.06, 6.24, 9.15], [2.06, 4.14, 9.23], [-0.0, 1.94, 11.1], [0.0, 4.07, 11.23], [2.06, 6.21, 11.23], [2.06, 2.07, 11.22], [2.06, 4.2, 11.34], [0.0, 2.02, 13.21], [2.06, 6.17, 13.22], [0.0, 4.14, 13.27], [2.07, 2.12, 13.29], [0.0, 6.25, 13.32], [2.07, 4.06, 15.15], [2.07, 6.2, 15.31], [2.07, 2.11, 15.38], [0.0, 4.29, 15.32], [2.07, 0.14, 15.52], [2.06, 4.22, 17.22], [2.08, 2.1, 17.48], [2.07, 18.92, 17.32], [0.0, 4.3, 17.34], [0.01, 2.17, 17.47], [2.06, 12.31, 7.17], [-0.0, 8.13, 7.08], [2.06, 10.4, 7.1], [-0.01, 12.57, 7.07], [2.06, 8.44, 7.21], [2.06, 12.47, 9.14], [2.06, 10.32, 9.14], [-0.0, 8.33, 9.14], [-0.0, 12.51, 9.15], [-0.0, 10.41, 9.23], [2.06, 8.21, 11.1], [2.06, 10.34, 11.23], [-0.01, 12.48, 11.23], [-0.0, 8.34, 11.22], [0.0, 10.47, 11.34], [2.06, 8.3, 13.21], [-0.0, 12.44, 13.21], [2.06, 10.41, 13.27], [-0.0, 8.39, 13.28], [2.06, 12.53, 13.31], [-0.0, 10.31, 15.16], [-0.0, 12.44, 15.29], [0.0, 8.37, 15.35], [2.06, 10.53, 15.32], [0.0, 6.43, 15.43], [-0.0, 10.45, 17.24], [0.01, 8.33, 17.52], [2.07, 6.35, 17.3], [2.06, 10.51, 17.35], [2.07, 8.41, 17.43], [0.1, 14.89, 31.38], [0.1, 12.43, 29.6], [2.18, 13.77, 26.96], [0.11, 15.08, 25.44], [2.19, 16.31, 23.54], [2.18, 14.06, 21.83], [0.12, 15.52, 20.2], [2.17, 11.12, 31.38], [2.17, 8.66, 29.6], [0.12, 10.01, 26.96], [2.18, 11.31, 25.44], [0.12, 12.73, 23.43], [0.05, 9.6, 20.36], [2.07, 12.51, 19.01], [0.1, 7.36, 31.38], [0.1, 4.9, 29.6], [2.18, 6.25, 26.96], [0.11, 7.55, 25.44], [2.18, 8.87, 23.81], [2.12, 7.67, 21.35], [0.01, 6.22, 19.01], [2.17, 3.6, 31.38], [2.17, 1.14, 29.6], [0.12, 2.48, 26.96], [2.18, 3.79, 25.44], [0.11, 4.9, 23.44], [0.1, 2.67, 21.85], [2.16, 3.32, 20.03], [-1.96, 18.65, 31.38], [2.17, 16.19, 29.6], [0.12, 17.54, 26.96], [0.11, 0.02, 25.44], [2.17, 1.34, 23.67], [0.13, 17.87, 21.65], [0.01, 18.77, 18.91]], "largest_force_eV_per_A": 0.047}, "notes_on_the_results": {"warnings": ["Bi₄Se₃ has few states at its Fermi level, which its faces, strain or doping can therefore move, and it's calculated without spin–orbit coupling.", "The joined cell has rearranged, moving an atom of Se in Bi₄Se₃ by 2.3 Å, and another search could end elsewhere.", "The crystals have begun to react or mix, and the values include that. These atoms have lost at least half of their shortest bonds to their own crystal, and are bonded to the other: 1 Bi of Bi₄Se₃ (from Se to Ti) and 2 Se of Bi₄Se₃ (from Bi to Ti)."]}, "run_times": ["structure search with the learned potential PET-MAD and D3 (125 atoms): 295 s on 16 vCPUs (AMD EPYC).", "r²SCAN+rVV10 relaxation of a slab in our DFT code, 7 runs (35 to 125 atoms): 52 to 876 s each on 16 vCPUs (AMD EPYC, Intel Xeon).", "r²SCAN+rVV10 single point of a slab in our DFT code, 3 runs (125 atoms): 363 to 448 s each on 60 vCPUs (AMD EPYC, Intel Xeon).", "r²SCAN+rVV10 single point of a slab in our DFT code, 4 runs (35 to 90 atoms): 120 to 240 s each on 16 vCPUs (AMD EPYC, Intel Xeon)."]}